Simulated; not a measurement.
{"formula": "K2Os3VO12", "space_group": "Cm", "property": "relaxed structure and formation energy", "method": {"name": "r²SCAN", "program": "dft", "known_error": "On oxides and halides in our tests, it missed measured formation enthalpies by 0.07 eV per atom and volumes by 1% on average. Its competing phases and elements may have used any of our builds. Put on one zero, their energies agreed within 0.13 meV per atom in nine of ten, but about one magnetic run in fifty ended in another state."}, "notes": ["A learned potential took the relaxation's first steps, and DFT finished it. No distortion of lower symmetry was looked for, except any that an order of spins or orbitals brings, so the crystal may be unstable against one.", "The values with spin–orbit coupling rest on a further run, with no atom moved and the spins started along c. All the others leave it out.", "The hull is built from a list of measured and predicted phases of these elements, in the same method. Most of those were relaxed by a learned potential and then loosely by DFT, which in a few left the potential's cell as it was.", "In our tests the cohesive energies of 22 transition metals missed by 0.4 eV per atom on average, and a compound carries its elements' errors in proportion.", "A label such as K1 counts that element's sites, in the structure's order.", "The formation energy is relative to bcc K, hcp Os, bcc V and O₂ molecules.", "Our list of phases has no other structure of this formula, so none was compared.", "Without a U, r²SCAN can turn an insulating oxide or halide with moments into a metal.", "The magnetic orders were compared without spin–orbit coupling, which is strong on Os, and can change which is lowest.", "r²SCAN can give a metal moments that are too large, or that the real one lacks, and can choose the wrong order."], "caution": "Some of these results are doubtful; see the notes after them.", "values": {"formation_energy_eV_per_atom": -1.559, "energy_above_hull_meV_per_atom": 55, "cohesive_energy_eV_per_atom": 5.16, "band_gap_eV": 0.0, "states_at_fermi_level_per_eV_per_atom": 0.19, "unenhanced_sommerfeld_coefficient_mJ_per_K2_per_mol_of_atoms": 0.45, "density_g_per_cm3": 5.78, "volume_Å3_per_atom": 14.23, "magnetic_order": "antiferromagnetic", "kind_of_order_is_decided_in_this_method": true, "net_moment_μB_per_formula_unit": 0.0, "formation_energy_with_spin_orbit_eV_per_atom": -1.566, "band_gap_with_spin_orbit_eV": 0.0, "states_at_fermi_level_with_spin_orbit_per_eV_per_atom": 0.27, "dimensions_of_bonding": 3, "is_polar": true, "nearest_neighbours_Å": {"V–O": 1.73, "Os–O": 1.8, "K–O": 2.71}, "neighbours": {"K1": "12 O at 2.82 to 3.58 Å [3 more O at 3.73 to 3.75 Å]", "K2": "10 O at 2.71 to 3.41 Å [2 more O at 3.60 to 3.64 Å]", "Os1 and Os2": "6 O at 1.80 to 2.04 Å [OsO₆ octahedron, uneven bonds, angles 84 to 97°]", "V": "6 O (4 at 1.73 to 1.89 and 2 at 2.16 Å) [VO₆ octahedron, uneven bonds, angles 78 to 102°]", "O1": "2 Os at 1.92 Å (135° apart) and 2 K at 2.82 and 3.41 Å", "O2": "1 V at 1.89 Å, 1 Os at 1.90 Å (V–O–Os 130°) and 1 K at 2.71 Å", "O3": "1 V at 1.75 Å and 1 Os at 1.93 Å (V–O–Os 157°)", "O4": "2 Os at 1.89 Å (141° apart) and 1 K at 3.34 Å", "O5 and O8": "2 Os at 1.89 to 1.92 Å (134 to 142° apart) and 2 K at 2.90 to 3.32 Å", "O6": "1 V at 1.73 Å, 1 Os at 2.04 Å (V–O–Os 136°) and 2 K at 3.03 and 3.47 Å", "O7": "1 Os at 1.80 Å, 1 V at 2.16 Å (Os–O–V 141°) and 2 K at 3.23 and 3.31 Å"}, "shortest_distances_of_other_pairs_Å": {"Os–V": 3.43, "Os–Os": 3.54, "K–Os": 3.71}, "lowest_mixture_of_other_formulas": [{"formula": "KOs4O12", "space_group": "Amm2", "share_of_atoms": 0.472, "formation_energy_eV_per_atom": -1.215, "structure_is_by_analogy": true}, {"formula": "KVO3", "space_group": "Pbcm", "share_of_atoms": 0.278, "formation_energy_eV_per_atom": -2.543, "structure_is_from": "the Materials Project"}, {"formula": "KOs2O6", "space_group": "P-1", "share_of_atoms": 0.25, "formation_energy_eV_per_atom": -1.335, "structure_is_from": "the Materials Project"}], "energy_above_that_mixture_meV_per_atom": 55}, "structure": {"cell": {"a": 12.318, "b": 7.118, "c": 7.002, "beta": 123.46}, "sites": [["K", "2a", 0, 0, 0], ["K", "2a", 0.2587, 0, 0.7484], ["Os", "2a", 0.5831, 0, 0.2967], ["Os", "4b", 0.3458, 0.2496, 0.3299], ["V", "2a", 0.6158, 0, 0.8409], ["O", "2a", 0.2742, 0, 0.2494], ["O", "2a", 0.5221, 0, 0.9819], ["O", "2a", 0.6362, 0, 0.6123], ["O", "2a", 0.9059, 0, 0.3655], ["O", "4b", 0.211, 0.313, 0.3711], ["O", "4b", 0.2148, 0.3117, 0.993], ["O", "4b", 0.458, 0.1912, 0.6261], ["O", "4b", 0.4604, 0.1963, 0.2324]], "relaxed_in": "r²SCAN", "before_relaxation": {"source": "a calculated one from the Alexandria database", "space_group": "R-3m", "cell": {"a": 7.209, "c": 17.495}, "sites": [["K", "6c", 0, 0, 0.3705], ["Os", "9d", 0.5, 0, 0.5], ["V", "3a", 0, 0, 0], ["O", "18h", 0.1272, 0.8728, 0.1858], ["O", "18h", 0.1271, 0.8729, 0.94]]}}, "notes_on_the_results": {"notes": ["The states at the Fermi level are averaged over about 0.1 eV. Its bands overlap so little that this average may be what gives it most of them, so they and the Sommerfeld coefficient are only rough.", "The crystal's relaxation began in space group R-3m with 18 atoms in the primitive cell, and didn't keep that symmetry.", "Through its 6 O, each Os shares corners with 4 Os (Os–O–Os 134 to 142°) and 2 V. Through its 6 O, V shares corners with 6 Os. That count leaves out K.", "Against the structure on which the magnetic orders were first compared, the lowest one's relaxation strains the crystal by up to 3.0% and shifts atoms by up to 0.50 Å.", "It has no gap, as the valence and conduction bands overlap, by at least 0.06 eV.", "With spin–orbit coupling it has no gap, as the valence and conduction bands overlap by at least 0.06 eV. Without it there is none, as they overlap by at least 0.06 eV. The two overlaps come from different k-points, so a change in them needn't all be the coupling's."]}, "run_times": {"relaxation_and_ground_state": ["The learned potential PET-OMat, first guess at the structure, which DFT may not use (18 atoms): 13 s on 4 vCPUs (AMD EPYC).", "r²SCAN single point, 6 runs (18 atoms): from 9 s (5×5×5 k-mesh, light settings) to 32 s (128 k-points, spin-polarised, light settings) on 4 vCPUs (Intel Xeon), summing to 1.9 min.", "r²SCAN single point, 16 runs (spin-polarised): from 8 s (18 atoms, 7×7×7 k-mesh) to 1.7 min (36 atoms, 256 k-points) on 16 vCPUs, summing to 9.3 min.", "r²SCAN relaxation, 6 runs (spin-polarised): from 15 s (18 atoms, 196 k-points, 6 steps) to 7.3 min (36 atoms, 81 k-points, 13 steps) on 16 vCPUs (Intel Xeon), summing to 15 min.", "r²SCAN single point with band energies, 3 runs (36 atoms, 256 k-points, spin-polarised): from 71 s (bands at 45 k-points) to 3.8 min (bands at 149 k-points) on 16 vCPUs, summing to 8.1 min.", "r²SCAN single point with density of states (36 atoms, 32 k-points, 256-point k-mesh for the density of states, spin-polarised): 69 s on 16 vCPUs (Intel Xeon).", "r²SCAN+SOC single point with density of states (36 atoms, 32 k-points, 256-point k-mesh for the density of states): 80 s on 16 vCPUs (AMD EPYC).", "r²SCAN+SOC single point with band energies (36 atoms, 32 k-points, bands at 13 k-points): 2.0 min on 16 vCPUs (Intel Xeon).", "Together these used 9.9 vCPU-hours."]}}